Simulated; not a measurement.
{"formula": "MgV2I6", "space_group": "C2/m", "property": "magnetocrystalline anisotropy and orbital moments", "method": {"name": "r²SCAN with spin–orbit coupling, in the projected form, by second variation", "program": "dft", "known_error": "On insulators with first-row d³ or high-spin d⁵ ions in our tests, it missed the measured anisotropy by up to 0.35 meV per magnetic atom. On eight of those in the DFT code, second variation missed by up to 0.13 meV, which was half of that crystal's measured value, and gave the wrong sign for one with a tiny anisotropy. r²SCAN has no unique form for spins that can tilt. On 60 random magnets with small cells, in the DFT code but with older PAW data and coarser k-meshes, the spin–orbit part in its multicollinear form, which we trust less, differed from the projected form's by a median of 21%, and had the other sign for 6. In the projected form, second variation came within 10% of self-consistent runs for 56 of the 58 of those that had both."}, "notes": ["The anisotropy is for 0 K, and includes the dipolar energy. We haven't tested the orbital moments against measurements.", "An element's sites are numbered as they come in the structure.", "The remaining notes are on the crystal's structure and ground state.", "In our tests on five chlorides and bromides, the gap in r²SCAN with a U was up to 1.5 eV too narrow.", "r²SCAN+U+rVV10 can choose the wrong magnetic order, or give one to a crystal that really has none."], "caution": "Some of these results are doubtful; see the notes after them.", "values": {"anisotropy_constant_MJ_per_m3": 0.0035, "anisotropy_energy_meV_per_magnetic_atom": 0.0033, "easy_axis": "[0.09 0 1]", "hard_axis": "[1 0 0.13]", "direction_is_clear_of_the_known_error": false, "orbital_moments_μB": {"spins along [0.09 0 1]": {"V": 0.017, "I1": 0.004, "I2": 0.006}, "spins along b": {"V": 0.016, "I1": 0.003, "I2": 0.006}}}, "structure": {"cell": {"a": 18.047, "b": 4.116, "c": 8.313, "beta": 104.12}, "sites": [["Mg", "2a", 0, 0, 0], ["V", "4i", 0.3335, 0, 0.6668], ["I", "4i", 0.1662, 0, 0.0925], ["I", "4i", 0.1699, 0, 0.5748], ["I", "4i", 0.4974, 0, 0.7512]], "relaxed_in": "r²SCAN+U+rVV10 (U = 1 eV on V)", "starting_structure": "a calculated one from the Alexandria database"}, "ground_state": {"method": "r²SCAN+U+rVV10", "program": "dft", "energy_above_hull_meV_per_atom": 0, "magnetic_order": "antiferromagnetic"}, "notes_on_the_results": {"notes": ["In the calculated order, spins are parallel out to 4.12 Å, and opposed in all of the V–V pairs at 7.11 Å and in none at 7.13 Å. The real crystal's pattern can be another.", "Spin–orbit coupling is added to the collinear state by second variation. In r²SCAN the spin moments within atomic spheres are V ±2.69, I2 ±0.03 μB. This calculation leaves out the U, so its moments and gap differ from the ground state's. Without spin–orbit coupling, and on a rough k-mesh, the gap is about 2.3 eV.", "The easiest direction comes out as [0.09 0 1]. Spins along b cost 0.0033 meV per magnetic atom more, and along [1 0 0.13], the hardest, 0.1023. The barrier between the first two is K = 0.0035 MJ/m³, to within about 0.0004 from the k-points and their smearing. K is less than semilocal functionals usually miss by in an insulator, so which direction is easier isn't settled.", "In meV per magnetic atom, the energy along b less that along [0.09 0 1] is made of +0.0218 from spin–orbit coupling in second variation and −0.0185 from the dipolar fields between the atoms (without a sample's shape). Half the change in each element's spin–orbit energy is Mg +0.0000, V +0.0057, I +0.0160. That splits what two elements cause together equally between them, and would add up to the first part if second order were exact.", "Orbital moments are means over a site's atoms, projected on orthogonalised (Löwdin) atomic orbitals, in second variation, and positive where parallel to the atom's spin.", "The dipolar part is summed over the spin density of the run without spin–orbit coupling. It leaves out each atom's field on itself, taking an atom to be all the points that lie nearest to it. With touching spheres as the atoms, it would be −0.0181 meV per magnetic atom, in place of −0.0185.", "In its projected form, r²SCAN sees the spin density only along the direction that is being tested, so a tilt of the spins away from that direction has no exchange field.", "The finest k-mesh has 144 points, with a smearing of 0.05 eV. The directions are compared by their free energies at that smearing. The PAW data and the cutoff, of 429 eV, are the defaults of the DFT code."]}, "run_times": {"this_property": ["r²SCAN single point (18 atoms, 18 k-points, spin-polarised): 12 s on 8 vCPUs (Intel Xeon).", "NumPy and SciPy, dipolar sum over the spin density: 8 s on 8 vCPUs (Intel Xeon).", "r²SCAN single point with force-theorem magnetic anisotropy, continued from the converged state, 2 runs (18 atoms, 18 k-points, spin-polarised): 44 s and 2.3 min (144-point k-mesh for the non-self-consistent bands) on 8 vCPUs (Intel Xeon).", "Together these used 27 vCPU-minutes."]}}